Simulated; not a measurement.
{"title": "Co-reactant's ligand exchange, on β-Si₃N₄(0001) with 6.0 NH₂ and 6.0 NH per nm²: first ZrCp(NMe₂)₃ binds at N–H and loses NMe₂ as HNMe₂; and in this step N₂H₄ replaces the grafted group's NMe₂ with NHNH₂, releasing HNMe₂", "sort": "co-reactant's ligand exchange", "process": "Steps of this sort occur in a co-reactant's half-cycle of atomic layer deposition. These molecules and this surface are one of many combinations that were calculated for comparison, and need not be a working process.", "equation": "N–Zr(C₅H₅)(NMe₂)₂* + N₂H₄ → N–Zr(C₅H₅)(NMe₂)(NHNH₂)* + HNMe₂", "notation": "A star marks what is bound to the surface. The atoms before a grafted atom count the surface's hydrogens that its ligands have taken, and it may be bonded to more. Cp is cyclopentadienyl and NMe₂ is dimethylamido.", "surface": "β-Si₃N₄(0001) with 6.0 NH₂ and 6.0 NH per nm², carrying the product of N–H* + ZrCp(NMe₂)₃ → N–Zr(C₅H₅)(NMe₂)₂* + HNMe₂. Its Zr atom is bonded to one NH of the face's own", "molecules": ["ZrCp(NMe₂)₃, (cyclopentadienyl)tris(dimethylamido)zirconium", "N₂H₄, hydrazine", "HNMe₂, dimethylamine"], "series": [{"series": "on several surfaces: first ZrCp(NMe₂)₃ binds at X–H and loses NMe₂ as HNMe₂; and in this step N₂H₄ replaces the grafted group's NMe₂ with NHNH₂, releasing HNMe₂", "what_changes": "the surface", "here": "β-Si₃N₄(0001) with 6.0 NH₂ and 6.0 NH per nm²"}, {"series": "on β-Si₃N₄(0001) with 6.0 NH₂ and 6.0 NH per nm²: first M(C₅H₅)(NMe₂)₃ binds at N–H and loses NMe₂ as HNMe₂; and in this step N₂H₄ replaces the grafted group's NMe₂ with NHNH₂, releasing HNMe₂", "what_changes": "the central atom M", "here": "Zr"}, {"series": "on β-Si₃N₄(0001) with 6.0 NH₂ and 6.0 NH per nm²: first a precursor of Zr binds at N–H and loses NMe₂ as HNMe₂; and in this step N₂H₄ replaces the grafted group's NMe₂ with NHNH₂, releasing HNMe₂", "what_changes": "the rest of the precursor", "here": "ZrCp(NMe₂)₃"}, {"series": "on β-Si₃N₄(0001) with 6.0 NH₂ and 6.0 NH per nm²: first ZrCp(NMe₂)₃ binds at N–H and loses NMe₂ as HNMe₂; and in this step HY replaces the grafted group's NMe₂ with Y, releasing HNMe₂", "what_changes": "the molecule HY", "here": "N₂H₄"}], "method": {"slab": "The slab was cut from the bulk crystal, with five atomic planes. Its lowest layers are held at the bulk's places, and their cut bonds are capped with H. Its top was annealed with the learned potential PET-MAD-S 1.6, and r²SCAN+rVV10 then chose among several forms. The cell has r²SCAN+rVV10's own lattice constants. The crystal's own narrow channels run straight through the slab, to its held back. For this record DFT relaxed all but the 60 held atoms of the slab's 187 (ZrSi₄₅C₉H₆₁N₇₁), in a periodic cell of 13.16 by 13.16 Å at 120° (1.50 nm²) that is 27.5 Å high. Any DFT that went into making the slab beforehand, as for its lattice constants, was done in our DFT code, another plane-wave PAW code.", "dft": "Plane-wave PAW DFT in VASP 6.6.1, with a cutoff of 500 eV, the Γ point alone, Gaussian smearing of 0.01 eV and a dipole correction. Each gas is one molecule in a box, at the same cutoff. The PAW datasets are VASP's C_GW_new, H_GW, N_GW_new, Si and Zr_sv_GW, whose projectors are applied in real space on slabs. Structures were converged on r²SCAN+rVV10's own forces, to 0.03 eV/Å unless a doubt says otherwise, by our optimiser, in which a learned potential only chooses the next point. Each energy is then a single point from a fresh start, with its total moment held at a whole number. Where a closed shell on a slab had orbitals that polarise easily, or a narrow gap, a start with opposed moments was tried too, and a triplet if that won, if the gap was narrow or, in r²SCAN+rVV10, if one atom had filled and empty levels close together. A molecule with a small gap was tried at other total moments. Other methods began from r²SCAN+rVV10's moments, and on a slab kept an open shell's total. The lowest state is given, and that search can miss a lower one. The values in HSE06-D3(BJ), rev-vdW-DF2 and RPBE are such single points on r²SCAN+rVV10's structures, and not those methods' own minima or saddles. RPBE has no dispersion term, so can put a state that dispersion binds, as it does a large adsorbed molecule, far too high. Short launches in RPBE start each run, seed its spins, and print the charges of r²SCAN+rVV10's orbitals, which they then hold still. Their energies and forces, of which VASP can warn, aren't used.", "search": "Paths were searched with the potential PET-MAD (PET-MAD-S 1.6, learned from r²SCAN without spin), with D3(BJ) added. From 8 choices of reacting atoms it relaxed 212 poses with the bonds half made, tried to climb from 32 of them to saddles, and drove the bonds from 20 other starts, and found 38 paths, repeats included. The choices were of these sorts: at the grafted Zr, with the molecule's hydrogen going straight to the NMe₂; at the grafted Zr, with the molecule's proton passed on by an NH₂ bonded to one Si; at the grafted Zr, with the molecule's proton passed on by an NH bonded to one Si and one Zr; at the grafted Zr, with the molecule's proton passed on by an NH bonded to two Si. A second learned potential made 152 further searches for saddles and relaxed 200 poses of the adsorbed gas. The path that is given began as the second potential's proposal. 7 of the lowest paths were then tried in DFT. The record gives one that runs downhill from the gas if there is one, and otherwise the lowest, preferring those without side reactions. Each saddle has a negative curvature in DFT, and was followed down on both sides. A lower path, or another reaction altogether, may exist. Any barrier between the gas and the path's start wasn't searched for in DFT.", "clusters": "A value “on a cluster” is the slab's in HSE06-D3(BJ), plus the named method's less HSE06-D3(BJ)'s on C8H21N5Zr, which is cut from each structure around the reacting atoms, with H on its 2 cut bonds. A gas is its own cluster. Those runs are PySCF's, all-electron and scalar-relativistic (X2C), with density fitting and no counterpoise correction. The functionals are in x2c-TZVPPall with added diffuse functions, and the VV10 and rVV10 terms are evaluated on densities that were converged without them. Whatever the cluster leaves out, such as most of a molecule's binding by dispersion, stays the hybrid's. As a test of the cut, the change from r²SCAN+rVV10 to HSE06-D3(BJ) in the barrier differs by 0.03 eV between cluster and slab, or 4% of that value. In six other cases, ωB97M-V's values on a cluster lay a mean 0.07 eV (6%) from its values on the whole slab in our DFT code, mostly binding more, and 0.19 eV (25%) for one adsorption.", "zero_point_terms": "They are harmonic, from the vibrations of 16 atoms at and around the reacting bonds, with all the others held. Each is for r²SCAN+rVV10's own states, and needn't suit a method whose value is between others. DFT's are from central differences of 0.03 Å, which soften the turning of an X–H, so that a free H₂'s or HF's reads up to about 200i cm⁻¹. "}, "known_errors": ["This sort of step missed our check against measurements. Against 4 measured apparent activation energies, of silanes with silica's OH and of water with Al–CH₃, with zero-point terms added, r²SCAN+rVV10 was off by 0.27 eV on average (31% of their mean size), and too low in 2. On the same structures the error was 0.26 eV (30%) in HSE06-D3(BJ), 0.28 eV (33%) in rev-vdW-DF2, 0.48 eV (56%) in RPBE. Of 5 differences over 0.3 eV between those cases, r²SCAN+rVV10 had the right sign in 3, and was off by 0.45 eV (55%) on average. One reference was measured in supercritical CO₂, and one is our slope through two measured rates. No barrier of a metal precursor, or on a nitride, was checked. As a rough test of energies, one molecule's ligand exchanges in r²SCAN+rVV10 released this share of a whole cycle's measured heat, which includes the film's condensation: 72% for Al₂O₃. These checks, and any counts of repeated searches, are from calculations in our DFT code, another code. On our DFT code's structures for 81 cases, VASP's barriers and energies differed from that code's by a mean 0.016 eV in r²SCAN+rVV10 (1.4% of their mean size), by 0.009 eV or less in HSE06-D3(BJ) and RPBE (under 1%), and by 0.031 eV in rev-vdW-DF2 (3%). In the 38 quickest of 64 cases that were repeated whole, r²SCAN+rVV10's values differed by a median 0.013 eV (1%). But three of those searches ended with another path or site, and had values up to fourfold, or 1.5 eV, apart.", "In 97 random steps of this kind, searched with one potential, a second search with twice the tries found a path more than 0.1 eV lower, or one with no barrier, in 16, where barriers averaged 0.9 eV. Three slower ones hadn't ended, and neither search can find a mechanism that wasn't among its routes.", "In our DFT code, a finer k-mesh moved barriers and reaction energies by under 0.01 eV on average (under 1%), and by 0.17 eV at most.", "Energies are electronic ones, extrapolated to no smearing, with no zero-point, thermal or entropy terms and no spin–orbit coupling. They hold for this slab and coverage, and the slab's size wasn't varied for this case."], "reacting_bonds": {"site_and_mechanism": "at the grafted Zr, with the molecule's hydrogen going straight to the NMe₂", "bonds_to_form": ["H190–N171", "Zr159–N188"], "bonds_to_break": ["N188–H190"], "bonds_free_to_break_or_stay": ["Zr159–N171"]}, "outcome": "One saddle was found on the path.", "values": [{"quantity": "barrier", "definition": "The energy of the saddle less that of the adsorbed complex. The path itself starts 0.38 eV above the latter, and no barrier between those two was calculated.", "eV": {"r²SCAN+rVV10": 0.82, "HSE06-D3(BJ)": 0.93, "rev-vdW-DF2": 0.81, "RPBE": 1.04, "ωB97M-V on a cluster": 0.94}, "agreement": "The slab's 3 methods with dispersion span 0.12 eV, or 15% of r²SCAN+rVV10's value.", "zero_point_term_to_add_eV": {"r²SCAN+rVV10": -0.12}}, {"quantity": "saddle's energy from the gas", "definition": "The energy of the saddle less that of the reactants apart. It's negative where the saddle lies below the gas's level.", "eV": {"r²SCAN+rVV10": 0.28, "HSE06-D3(BJ)": 0.43, "rev-vdW-DF2": 0.34, "RPBE": 1.1, "ωB97M-V on a cluster": 0.44}, "agreement": "The slab's 3 methods with dispersion agree on the sign, and span 0.15 eV, or 54% of r²SCAN+rVV10's value. RPBE, without dispersion, has the same sign as r²SCAN+rVV10.", "zero_point_term_to_add_eV": {"r²SCAN+rVV10": -0.06}}, {"quantity": "reverse barrier", "definition": "The energy of the saddle less that of the path's end.", "eV": {"r²SCAN+rVV10": 0.44, "HSE06-D3(BJ)": 0.43, "rev-vdW-DF2": 0.4, "RPBE": 0.49, "ωB97M-V on a cluster": 0.55}, "agreement": "The slab's 3 methods with dispersion span 0.04 eV, or 9% of r²SCAN+rVV10's value.", "zero_point_term_to_add_eV": {"r²SCAN+rVV10": -0.13}}, {"quantity": "largest rise", "definition": "Each method's own largest rise from one state to a later one, between the reactants and the products, among the states that it calculated. In r²SCAN+rVV10 it's from the adsorbed complex to the saddle.", "eV": {"r²SCAN+rVV10": 0.82, "HSE06-D3(BJ)": 0.93, "rev-vdW-DF2": 0.81, "RPBE": 1.1, "ωB97M-V on a cluster": 0.94}, "agreement": "The slab's 3 methods with dispersion span 0.12 eV, or 15% of r²SCAN+rVV10's value.", "zero_point_term_to_add_eV": {"r²SCAN+rVV10": -0.12}}, {"quantity": "adsorption energy", "definition": "The energy of the adsorbed complex less that of the reactants apart. It's negative where the gas binds, before it reacts. Only places near the reacting sites were searched.", "eV": {"r²SCAN+rVV10": -0.54, "HSE06-D3(BJ)": -0.5, "rev-vdW-DF2": -0.47, "RPBE": 0.05, "ωB97M-V on a cluster": -0.49}, "agreement": "The slab's 3 methods with dispersion agree on the sign, and span 0.07 eV, or 13% of r²SCAN+rVV10's value. RPBE, without dispersion, has the opposite sign to r²SCAN+rVV10.", "zero_point_term_to_add_eV": {"r²SCAN+rVV10": 0.05}}, {"quantity": "reaction energy", "definition": "The energy of the products apart less that of the reactants apart. It's negative where the step releases energy. The surface after was relaxed from this path's end, and may not be in its lowest form.", "eV": {"r²SCAN+rVV10": 0.02, "HSE06-D3(BJ)": 0.04, "rev-vdW-DF2": 0.01, "RPBE": -0.2, "ωB97M-V on a cluster": 0.05}, "agreement": "The slab's 3 methods with dispersion agree on the sign, and span 0.03 eV.", "zero_point_term_to_add_eV": {"r²SCAN+rVV10": -0.01}}, {"quantity": "reaction energy to the lowest product found", "definition": "The same equation's energy, to the lowest product of a separate search over sites and conformers, which a learned potential proposed and DFT relaxed. No path to that product was calculated. This case's series take this value. Its route or site, before it relaxed: at the grafted Zr, with the molecule's hydrogen going straight to the NMe₂. In it N188 is bonded to H191, N189 and Zr159.", "eV": {"r²SCAN+rVV10": -0.5, "HSE06-D3(BJ)": -0.45, "rev-vdW-DF2": -0.48, "RPBE": -0.57}, "agreement": "The slab's 3 methods with dispersion agree on the sign, and span 0.05 eV, or 10% of r²SCAN+rVV10's value. RPBE, without dispersion, has the same sign as r²SCAN+rVV10."}, {"quantity": "reaction energy before anything leaves", "definition": "The energy of the path's end less that of the reactants apart.", "eV": {"r²SCAN+rVV10": -0.15, "HSE06-D3(BJ)": 0.0, "rev-vdW-DF2": -0.06, "RPBE": 0.61, "ωB97M-V on a cluster": -0.11}, "agreement": "The slab's 3 methods with dispersion span 0.15 eV, or 100% of r²SCAN+rVV10's value. RPBE, without dispersion, has the opposite sign to r²SCAN+rVV10.", "zero_point_term_to_add_eV": {"r²SCAN+rVV10": 0.07}}, {"quantity": "desorption energy of what leaves", "definition": "The energy of the products apart less that of the path's end. It includes the surface's relaxation afterwards, and no barrier to it was searched for.", "eV": {"r²SCAN+rVV10": 0.17, "HSE06-D3(BJ)": 0.04, "rev-vdW-DF2": 0.07, "RPBE": -0.81, "ωB97M-V on a cluster": 0.16}, "agreement": "The slab's 3 methods with dispersion agree on the sign, and span 0.13 eV, or 76% of r²SCAN+rVV10's value. RPBE, without dispersion, has the opposite sign to r²SCAN+rVV10.", "zero_point_term_to_add_eV": {"r²SCAN+rVV10": -0.08}}], "rate_constants": {"about": "log₁₀ of rates in s⁻¹ over one saddle at one site, by harmonic transition-state theory. Each takes its method's energies, and r²SCAN+rVV10's quantum vibrations of the atoms that the zero-point terms cover, with those under 50 cm⁻¹ raised to that. The spread is that of the methods with dispersion. It isn't the whole error, since tunnelling, other paths, anharmonic motion and the other atoms' entropy are left out. None is given where a barrier is too low for the theory, or from a molecule that the method binds by under 3kT. They haven't been checked against measurements, and aren't rates of growth or etching.", "tables": [{"of": "From the gas over the saddle. It's for a free site and an ideal gas at 1 Torr, and holds while adsorbed molecules mostly desorb again. None is given where they would mostly fill the site.", "rates": [{"celsius": 100, "log10_per_second": {"r²SCAN+rVV10": -1.6, "HSE06-D3(BJ)": -3.6, "rev-vdW-DF2": -2.4, "RPBE": -12.7, "ωB97M-V on a cluster": -3.8}, "spread_in_decades": 2.2}, {"celsius": 200, "log10_per_second": {"r²SCAN+rVV10": -0.9, "HSE06-D3(BJ)": -2.5, "rev-vdW-DF2": -1.6, "RPBE": -9.7, "ωB97M-V on a cluster": -2.7}, "spread_in_decades": 1.8}, {"celsius": 300, "log10_per_second": {"r²SCAN+rVV10": -0.4, "HSE06-D3(BJ)": -1.8, "rev-vdW-DF2": -1.0, "RPBE": -7.7, "ωB97M-V on a cluster": -1.9}, "spread_in_decades": 1.5}, {"celsius": 400, "log10_per_second": {"r²SCAN+rVV10": -0.1, "HSE06-D3(BJ)": -1.2, "rev-vdW-DF2": -0.5, "RPBE": -6.2, "ωB97M-V on a cluster": -1.3}, "spread_in_decades": 1.2}]}, {"of": "From the adsorbed complex over the saddle. The molecule can desorb instead, so this doesn't rank gases by how readily they react.", "rates": [{"celsius": 100, "log10_per_second": {"r²SCAN+rVV10": 2.4, "HSE06-D3(BJ)": 0.9, "rev-vdW-DF2": 2.4, "RPBE": null, "ωB97M-V on a cluster": 0.8}, "spread_in_decades": 1.6}, {"celsius": 200, "log10_per_second": {"r²SCAN+rVV10": 4.4, "HSE06-D3(BJ)": 3.2, "rev-vdW-DF2": 4.4, "RPBE": null, "ωB97M-V on a cluster": 3.1}, "spread_in_decades": 1.3}, {"celsius": 300, "log10_per_second": {"r²SCAN+rVV10": 5.7, "HSE06-D3(BJ)": 4.7, "rev-vdW-DF2": 5.7, "RPBE": null, "ωB97M-V on a cluster": 4.6}, "spread_in_decades": 1.1}, {"celsius": 400, "log10_per_second": {"r²SCAN+rVV10": 6.6, "HSE06-D3(BJ)": 5.8, "rev-vdW-DF2": 6.6, "RPBE": null, "ωB97M-V on a cluster": 5.7}, "spread_in_decades": 0.9}]}]}, "notes": ["HSE06-D3(BJ)'s exact exchange is on VASP's coarser grid (PRECFOCK = Fast). "], "states": {"about": "All of these are r²SCAN+rVV10's, unless a key names another method. An atom's number is its place in the cell, and a bonded neighbour is any atom within about 1.3 times the sum of the covalent radii, which at a saddle can be a mere contact. Energies count from the surface before the step, with any arriving gas far away. An imaginary wavenumber is from DFT's curvature along a direction that the optimiser's model gave, so its size is roughly a lower limit. Stiff vibrations are the harmonic ones above 1300 cm⁻¹, of the atoms around the reacting bonds alone. A slab's gap and edges are those of the whole thin slab at its k-points, surface states and underside included, so they aren't the material's own. Where a molecule has no bound empty level, its LUMO is a state of its box. The dipole is the whole cell's, and is positive where its positive end is on top. Bader's charges are from VASP's smooth valence density, in basins that critic2 found, and in tests lay up to 0.23 e from those of our DFT code (about 6% of Si's, and 10% of H's). Bader's charges are left out where their basins were doubtful, and on a slab with covalent bonds between like atoms, where their signs can mislead. Hirshfeld's are on another scale, and are usually several times smaller. ", "in_order": [{"state": "the surface before the step", "is": "a minimum", "lengths_Å": {"Zr159–N171": 2.04}, "bonded_neighbours_Å": {"Zr159": "N171 2.04, N180 2.10, N151 2.11, C163 2.51, C164 2.54, C162 2.54, C161 2.57, C160 2.57, C170 2.77", "N171": "C172 1.44, C170 1.45, Zr159 2.04"}, "hirshfeld_charges_e": {"N171": -0.25}, "gap_eV": {"r²SCAN+rVV10": 3.57, "HSE06-D3(BJ)": 4.11}, "band_edges_from_the_vacuum_eV": {"r²SCAN+rVV10": {"highest_filled": -4.34, "lowest_empty": -0.77}, "HSE06-D3(BJ)": {"highest_filled": -4.94, "lowest_empty": -0.82}}, "dipole_e_Å": 0.67}, {"state": "the arriving gas", "is": "a molecule of N₂H₄", "lengths_Å": {"N188–H190": 1.02}, "stiff_vibrations_per_cm": [1328, 1666, 1680, 3418, 3430, 3524, 3530], "bonded_neighbours_Å": {"N188": "H191 1.01, H190 1.02, N189 1.43", "H190": "N188 1.02"}, "bader_charges_e": {"N188": -0.81, "H190": 0.4}, "hirshfeld_charges_e": {"N188": -0.2, "H190": 0.1}, "homo_lumo_gap_eV": {"r²SCAN+rVV10": 5.76, "HSE06-D3(BJ)": 6.31}}, {"state": "the adsorbed complex", "is": "a minimum off the path, the lowest that was found with the gas whole, which may lie at another site", "energy_eV": -0.54, "lengths_Å": {"N188–H190": 1.02, "H191–N152": 2.4, "H191–H130": 2.15}, "bonded_neighbours_Å": {"H130": "N97 1.02", "N152": "H157 1.01, H154 1.01, Si92 1.74", "N188": "H190 1.02, H191 1.02, N189 1.44", "H190": "N188 1.02", "H191": "N188 1.02"}, "hirshfeld_charges_e": {"H130": 0.08, "N152": -0.28, "N188": -0.19, "H190": 0.09, "H191": 0.08}, "gap_eV": {"r²SCAN+rVV10": 3.71, "HSE06-D3(BJ)": 4.35}, "dipole_e_Å": 0.44}, {"state": "the path's start", "is": "a minimum", "energy_eV": -0.16, "lengths_Å": {"H190–N171": 2.09, "Zr159–N188": 3.31, "N188–H190": 1.02, "Zr159–N171": 2.1}}, {"state": "the saddle", "is": "a saddle", "energy_eV": 0.28, "lengths_Å": {"H190–N171": 1.25, "Zr159–N188": 2.4, "N188–H190": 1.32, "Zr159–N171": 2.39}, "angles_deg": {"N188–H190–N171": 151, "Zr159–N171–H190": 73, "H190–N188–Zr159": 72, "N171–Zr159–N188": 62}, "imaginary_wavenumber_per_cm": 965, "bonded_neighbours_Å": {"Zr159": "N151 2.08, N180 2.10, N171 2.39, N188 2.40, H190 2.35, C164 2.52, C163 2.54, C160 2.56, C162 2.56, C161 2.59", "N171": "H190 1.25, C172 1.45, C170 1.46, Zr159 2.39", "N188": "H191 1.02, H190 1.32, N189 1.44, Zr159 2.40", "H190": "N171 1.25, N188 1.32, Zr159 2.35"}, "bader_charges_e": {"Zr159": 2.34, "N171": -1.27, "N188": -0.97, "H190": 0.49}, "hirshfeld_charges_e": {"N171": -0.19, "N188": -0.23, "H190": 0.04}, "gap_eV": {"r²SCAN+rVV10": 2.97, "HSE06-D3(BJ)": 3.87}, "dipole_e_Å": 0.85, "other_bonds_since_the_reactants": "Zr159–C170 parted"}, {"state": "the path's end", "is": "a minimum", "energy_eV": -0.15, "lengths_Å": {"H190–N171": 1.02, "Zr159–N188": 2.14, "N188–H190": 2.59, "Zr159–N171": 2.63}, "bonded_neighbours_Å": {"Zr159": "N151 2.10, N180 2.11, N188 2.14, N171 2.63, C163 2.51, C164 2.52, C162 2.59, C160 2.60, C161 2.65, C179 2.87", "N171": "H190 1.02, C172 1.47, C170 1.47, Zr159 2.63", "N188": "H191 1.01, N189 1.43, Zr159 2.14", "H190": "N171 1.02"}, "hirshfeld_charges_e": {"N171": -0.13, "N188": -0.3, "H190": 0.09}, "gap_eV": {"r²SCAN+rVV10": 3.04, "HSE06-D3(BJ)": 3.61}, "dipole_e_Å": 1.21, "other_bonds_since_the_reactants": "Zr159–C170 parted"}, {"state": "the surface after the step", "is": "a minimum", "lengths_Å": {"Zr159–N188": 2.07}, "stiff_vibrations_per_cm": [1384, 1661, 3359, 3443, 3479], "bonded_neighbours_Å": {"Zr159": "N180 2.05, N188 2.07, N151 2.10, C164 2.51, C163 2.53, C160 2.57, C162 2.59, C161 2.61, C179 2.79", "N188": "H191 1.01, N189 1.44, Zr159 2.07"}, "bader_charges_e": {"Zr159": 2.31, "N188": -0.98}, "hirshfeld_charges_e": {"N188": -0.29}, "gap_eV": {"r²SCAN+rVV10": 3.23, "HSE06-D3(BJ)": 4.11}, "band_edges_from_the_vacuum_eV": {"r²SCAN+rVV10": {"highest_filled": -4.27, "lowest_empty": -1.04}, "HSE06-D3(BJ)": {"highest_filled": -4.85, "lowest_empty": -0.74}}, "dipole_e_Å": 0.73}, {"state": "the leaving gas", "is": "a molecule of C₂H₇N", "lengths_Å": {"H190–N171": 1.01}, "bonded_neighbours_Å": {"N171": "H190 1.01, C170 1.45, C172 1.45", "H190": "N171 1.01"}, "bader_charges_e": {"N171": -1.14, "H190": 0.39}, "hirshfeld_charges_e": {"N171": -0.17, "H190": 0.1}, "homo_lumo_gap_eV": {"r²SCAN+rVV10": 5.13, "HSE06-D3(BJ)": 5.61}}]}, "structures": {"about": "Positions in Å of the reacting groups and the atoms that hold them, with the vacuum along +z. The slab is periodic in its plane, so two bonded atoms may be printed a cell apart. The minima and saddles are r²SCAN+rVV10's.", "the path's start": "Zr159 0.61 5.02 16.63; C170 0.17 8.05 17.05; N171 0.27 6.78 17.73; C172 0.37 6.97 19.16; H173 -0.71 8.63 17.39; H174 1.06 8.68 17.22; H175 0.05 7.91 15.97; H176 -0.54 7.44 19.57; H177 1.21 7.64 19.42; H178 0.53 6.03 19.68; N188 -2.43 6.34 16.62; N189 -3.74 6.09 17.16; H190 -1.77 6.61 17.35; H191 -2.48 7.09 15.93; H192 -3.94 6.71 17.94; H193 -3.75 5.14 17.52", "the saddle": "Zr159 0.32 5.02 16.61; C170 0.19 8.30 17.45; N171 -0.02 6.96 17.97; C172 0.26 6.90 19.39; H173 -0.47 9.03 17.96; H174 1.22 8.65 17.58; H175 -0.04 8.34 16.38; H176 -0.25 7.71 19.94; H177 1.34 7.00 19.60; H178 -0.07 5.95 19.81; N188 -1.84 6.07 16.53; N189 -3.16 5.79 17.05; H190 -1.12 6.67 17.46; H191 -1.98 6.63 15.69; H192 -3.21 6.14 18.01; H193 -3.29 4.79 17.11", "the path's end": "Zr159 0.25 5.12 16.63; C170 0.04 8.23 18.27; N171 0.09 6.80 18.64; C172 0.92 6.62 19.84; H173 -0.44 8.83 19.06; H174 1.05 8.60 18.14; H175 -0.50 8.33 17.33; H176 0.62 7.30 20.65; H177 1.96 6.83 19.59; H178 0.84 5.60 20.20; N188 -1.47 6.36 16.35; N189 -2.65 6.70 17.08; H190 -0.86 6.52 18.86; H191 -1.58 6.78 15.43; H192 -2.45 7.38 17.83; H193 -3.02 5.87 17.54"}, "run_times": ["search for the lowest product with the learned potential PET-MAD and D3(BJ), 2 runs (193 to 197 atoms): 976 to 1,008 s each on 16 vCPUs (AMD EPYC, Intel Xeon).", "first guesses at the step's saddles with the learned potential PET-MAD and D3(BJ), 2 runs (193 to 197 atoms): 811 to 966 s each on 16 vCPUs (AMD EPYC, Intel Xeon).", "relaxations with a learned potential, and not DFT, 3 runs (183 to 193 atoms): 57 to 66 s each on one shared H100.", "checks of the proposed structures with the learned potential PET-MAD and D3(BJ), 3 runs (193 to 197 atoms): 100 to 946 s each on 8 vCPUs (AMD EPYC, Intel Xeon).", "search for the step's paths with the learned potential PET-MAD and D3(BJ) (193 atoms): 8,816 s on 16 vCPUs (AMD EPYC).", "searches for saddles and their ends with a learned potential, and not DFT, 3 runs (193 atoms): 19 to 583 s each on one shared H100.", "single points of a molecule or a capped cluster in HSE06-D3(BJ), ωB97M-V, r²SCAN+rVV10, in a triple-zeta basis, in PySCF, 5 runs (25 to 35 atoms): 141 to 580 s each on 16 vCPUs (AMD EPYC, Intel Xeon).", "single points of a molecule or a capped cluster in HSE06-D3(BJ), ωB97M-V, r²SCAN+rVV10, in a triple-zeta basis, in PySCF, 2 runs (6 to 10 atoms): 22 to 38 s each on 8 vCPUs (AMD EPYC, Intel Xeon)."]}